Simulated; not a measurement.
{"formula": "Sr9Bi3N2", "space_group": "P-3m1", "property": "optical response and colour of a metal", "method": {"name": "r²SCAN+rVV10", "program": "dft", "known_error": "In our tests on 21 metals, its reflectance near 633 nm missed the measured one by 4 percentage points in the median, but by 19 to 28 in copper, TiN and AuAl₂, and in an earlier test by 38 in VN."}, "notes": ["The spectrum is that of independent particles, without local fields or spin–orbit coupling. The free electrons' damping isn't calculated, but taken as 0.1 eV. The transitions between bands are smeared by 0.1 eV, and their lifetimes, which would smooth peaks and dips, are left out.", "A reflectance is a flat surface's at normal incidence, and the colour is that of its mirror reflection in daylight. They and ε are means over polarisations. The film is free-standing and has that mean ε, and the sunlight is AM1.5G. The sphere is far smaller than the wavelength, and a value for a range is a mean over photon energy. The dip is the lowest clear local minimum from 390 to 750 nm, and its place is only rough.", "The lowest plasmon is taken as the first energy at which ε₁ rises through zero with an ε₂ under 2, or under 5 if that zero is sharp. The strongest peak of energy loss can lie far higher. Over 8 eV ε₁ often grazes zero, so the plasmon can be many eV wide, and another zero could have counted. Its energy hasn't been tested against measurement."], "values": {"unscreened_plasma_energy_of_free_electrons_eV": 2.09, "least_unscreened_plasma_energy_over_polarisations_eV": 2.02, "polarisation_of_plasmon_and_onset": "none, as they are those of the mean ε", "lowest_plasmon_eV": 9.94, "interband_onset_eV": null, "reflectance_percent": {"450 nm": 36, "550 nm": 28, "633 nm": 18, "650 nm": 17}, "permittivity_at_633_nm": {"ε1": 5.8, "ε2": 1.5}, "dip_in_reflectance": {"wavelength_nm": 700, "reflectance_percent": 13}, "interband_ε2": {"0.5 eV": 15, "0.75 eV": 6.9, "1 eV": 7.0, "1.25 eV": 6.9, "1.5 eV": 8.3, "2 eV": 1.5, "3 eV": 11, "5 eV": 6.7}, "colour_CIELAB": {"L*": 59, "a*": -7, "b*": -13, "C*": 15}, "sunlight_absorbed_by_an_opaque_piece_percent": 69, "daylight_through_a_10_nm_film_percent": 66, "width_of_hyperbolic_range_eV": 0.0, "absorption_of_a_small_sphere_in_water_um2_per_um3": {"400 to 700 nm": 7.3, "700 to 1350 nm": 10}, "mean_interband_ε2_from_800_to_2500_nm": 8.2}, "structure": {"cell": {"a": 7.443, "c": 9.118}, "sites": [["Sr", "3e", 0.5, 0, 0], ["Sr", "6i", 0.1729, 0.8271, 0.3244], ["Bi", "1a", 0, 0, 0], ["Bi", "2d", "1/3", "2/3", 0.666], ["N", "2d", "1/3", "2/3", 0.1684]], "relaxed_in": "r²SCAN+rVV10", "starting_structure": "a calculated one from the Alexandria database"}, "ground_state": {"method": "r²SCAN+rVV10", "program": "dft", "energy_above_hull_meV_per_atom": 46, "magnetic_order": "none"}, "notes_on_the_results": {"notes": ["The free electrons' plasma energy is 2.09 eV (2.1 across c and 2.0 along c). The mean ε₁ first rises through zero at 0.79 eV, but with an ε₂ of 7.0 that is too damped to count as a plasmon. The lowest zero that is sharp, or has little loss, is the plasmon at 9.94 eV.", "Up to 8 eV, the mean ε₂ of the transitions between bands has local peaks of 9.1 at 1.4 eV and 12 at 3.5 eV. It is already over 1 at 0.3 eV, the lowest energy that is looked at, so no onset is given. A clear window, in which it stays under 1 just above the plasmon, is looked for only where the plasmon lies under 5 eV.", "Between 0.5 and 5 eV, a small sphere of it in water absorbs with its most prominent peak at 1.60 eV, where its cross-section for each volume is 20 μm² per μm³ and ε is 0.08 + 5.1i for the polarisation that absorbs most. By 5 eV that cross-section has risen further, to 80. The sphere's plasmon needs ε₁ near −3.5 and a small ε₂.", "From 3.97 eV to 4.08 eV, ε₁ is negative for one polarisation and positive for another. But to count as hyperbolic it has to be larger in size than ε₂ in both, and no such range is 0.05 eV wide. Within that stretch it comes nearest at 4.04 eV, where ε is 0.33 + 9.8i across c and −0.30 + 9.5i along c."]}, "run_times": {"this_property": ["r²SCAN+rVV10 single point with independent-particle optics (14 atoms, 144 k-points, 237 bands, k·p interpolation between the k-points): 57 s on 16 vCPUs (AMD EPYC)."]}}